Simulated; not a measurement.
{"series": "Wet etching by H₂O₂, as an oxidant, with 6 further water molecules: Si(SiH₃)–SiH₃, with H or F on the centre", "what_changes": "the number of F groups on the centre", "about": "These values are gathered from the members' own records, and the series may have further members that aren't given here. A pair of members is compared in the methods that have both. The methods disagree on it if two put it in opposite orders, each by more than any stated margin, and it's otherwise too close to tell if one is within that margin. Signs are counted likewise. A percentage is null where the mean size is within the margin. Agreement between methods doesn't show that they're right.", "quantities": [{"quantity": "the free-energy barrier at 25 °C, in kJ/mol, as the largest rise from the separate reactants, their complex or an intermediate", "methods_and_checks": ["Each cluster is a free molecule, whose name gives the bond that breaks after a dash, or as atoms 1 and 2 of its SMILES, and one step's rate isn't a film's etch rate. The functionals' values are def2-TZVPD single points by PySCF 2.15.1, in SMD water unless another continuum is named, on B3LYP-D4's structures, which a learned potential proposed, and with B3LYP-D4's vibrations. Any CCSD(T) is Psi4 1.11's DLPNO, with MP2's correction to the basis limit and ωB97M-V's solvation. The separate reactants are the cluster alone, and the etchant with its waters, each at 1 mol/L but for water, which is pure. Every method's barrier is along the path whose top is the lowest found by ωB97M-V, though it may start from a minimum beside that path, and every method's highest free energy is on that same path, which needn't be the lowest by the other methods. These calculations missed their check against measurements. ωB97M-V's barriers are 13 kJ/mol (17%) off on average for molecules in water, and order 49 of 53 clearly different pairs rightly, but its differences are about as far off as the measured ones are large. Against films' etch rates it's 27 kJ/mol (30%) off for Si, Ge and their compounds, and 44 (54%) too low for metals' oxides. It orders only 24 of 35 clear pairs of films rightly, and wrongly makes nitride faster than silica in dilute HF, and Ge slower than Si in H₂O₂.", "In our oxidations by peroxides, ωB97M-V is on average 14 kJ/mol (about 12% of the barrier) above CCSD(T) at 100 highest saddles whose O–O is over 1.7 Å, by up to 49, but on average level with it at 292 shorter ones. So a barrier with a long O–O is probably too high, and its choice between two mechanisms with unlike O–O lengths is unreliable.", "The products' complex is the lowest oxidised form that was found, which may lie further steps beyond the last saddle."], "members": [{"member": "SiH₂(SiH₃)–SiH₃", "note": "Oxidation in several steps.", "ωB97M-V": 123.3, "PBE0-D3(BJ)": 107.2, "r²SCAN-D4": 78.3, "LC-ωPBE-D3(BJ)": 144.3, "ωB97M-V in C-PCM": 133.5}, {"member": "Si(SiH₃)F₂–SiH₃", "note": "Oxidation in several steps.", "ωB97M-V": 64.2, "PBE0-D3(BJ)": 49.7, "r²SCAN-D4": 24.8, "LC-ωPBE-D3(BJ)": 85.0, "ωB97M-V in C-PCM": 73.6}], "agreement": {"margin": 4.0, "all methods": {"on_each_member's_sign": {"agree": 2, "disagree": 0}, "on_each_pair's_order": {"agree": 1, "disagree": 0}}, "PBE0-D3(BJ) against ωB97M-V": {"on_each_member's_sign": {"agree": 2, "disagree": 0}, "on_each_pair's_order": {"agree": 1, "disagree": 0}, "mean_difference": -15.3, "mean_absolute_difference_as_percent_of_the_mean_size": 16.3, "mean_absolute_difference_in_changes_between_members_as_percent_of_their_mean_size": 2.7}, "r²SCAN-D4 against ωB97M-V": {"on_each_member's_sign": {"agree": 2, "disagree": 0}, "on_each_pair's_order": {"agree": 1, "disagree": 0}, "mean_difference": -42.2, "mean_absolute_difference_as_percent_of_the_mean_size": 45.0, "mean_absolute_difference_in_changes_between_members_as_percent_of_their_mean_size": 9.5}, "LC-ωPBE-D3(BJ) against ωB97M-V": {"on_each_member's_sign": {"agree": 2, "disagree": 0}, "on_each_pair's_order": {"agree": 1, "disagree": 0}, "mean_difference": 20.9, "mean_absolute_difference_as_percent_of_the_mean_size": 22.3, "mean_absolute_difference_in_changes_between_members_as_percent_of_their_mean_size": 0.3}, "ωB97M-V in C-PCM against ωB97M-V": {"on_each_member's_sign": {"agree": 2, "disagree": 0}, "on_each_pair's_order": {"agree": 1, "disagree": 0}, "mean_difference": 9.8, "mean_absolute_difference_as_percent_of_the_mean_size": 10.5, "mean_absolute_difference_in_changes_between_members_as_percent_of_their_mean_size": 1.4}}}, {"quantity": "the path's highest free energy above the separate reactants at 25 °C, in kJ/mol", "methods_and_checks": ["Each cluster is a free molecule, whose name gives the bond that breaks after a dash, or as atoms 1 and 2 of its SMILES, and one step's rate isn't a film's etch rate. The functionals' values are def2-TZVPD single points by PySCF 2.15.1, in SMD water unless another continuum is named, on B3LYP-D4's structures, which a learned potential proposed, and with B3LYP-D4's vibrations. Any CCSD(T) is Psi4 1.11's DLPNO, with MP2's correction to the basis limit and ωB97M-V's solvation. The separate reactants are the cluster alone, and the etchant with its waters, each at 1 mol/L but for water, which is pure. Every method's barrier is along the path whose top is the lowest found by ωB97M-V, though it may start from a minimum beside that path, and every method's highest free energy is on that same path, which needn't be the lowest by the other methods. These calculations missed their check against measurements. ωB97M-V's barriers are 13 kJ/mol (17%) off on average for molecules in water, and order 49 of 53 clearly different pairs rightly, but its differences are about as far off as the measured ones are large. Against films' etch rates it's 27 kJ/mol (30%) off for Si, Ge and their compounds, and 44 (54%) too low for metals' oxides. It orders only 24 of 35 clear pairs of films rightly, and wrongly makes nitride faster than silica in dilute HF, and Ge slower than Si in H₂O₂.", "In our oxidations by peroxides, ωB97M-V is on average 14 kJ/mol (about 12% of the barrier) above CCSD(T) at 100 highest saddles whose O–O is over 1.7 Å, by up to 49, but on average level with it at 292 shorter ones. So a barrier with a long O–O is probably too high, and its choice between two mechanisms with unlike O–O lengths is unreliable.", "The products' complex is the lowest oxidised form that was found, which may lie further steps beyond the last saddle."], "members": [{"member": "SiH₂(SiH₃)–SiH₃", "ωB97M-V": 123.3, "PBE0-D3(BJ)": 107.2, "r²SCAN-D4": 78.3, "LC-ωPBE-D3(BJ)": 144.3, "ωB97M-V in C-PCM": 133.5}, {"member": "Si(SiH₃)F₂–SiH₃", "ωB97M-V": 64.2, "PBE0-D3(BJ)": 49.7, "r²SCAN-D4": 24.8, "LC-ωPBE-D3(BJ)": 85.0, "ωB97M-V in C-PCM": 73.6}], "agreement": {"margin": 4.0, "all methods": {"on_each_member's_sign": {"agree": 2, "disagree": 0}, "on_each_pair's_order": {"agree": 1, "disagree": 0}}, "PBE0-D3(BJ) against ωB97M-V": {"on_each_member's_sign": {"agree": 2, "disagree": 0}, "on_each_pair's_order": {"agree": 1, "disagree": 0}, "mean_difference": -15.3, "mean_absolute_difference_as_percent_of_the_mean_size": 16.3, "mean_absolute_difference_in_changes_between_members_as_percent_of_their_mean_size": 2.7}, "r²SCAN-D4 against ωB97M-V": {"on_each_member's_sign": {"agree": 2, "disagree": 0}, "on_each_pair's_order": {"agree": 1, "disagree": 0}, "mean_difference": -42.2, "mean_absolute_difference_as_percent_of_the_mean_size": 45.0, "mean_absolute_difference_in_changes_between_members_as_percent_of_their_mean_size": 9.5}, "LC-ωPBE-D3(BJ) against ωB97M-V": {"on_each_member's_sign": {"agree": 2, "disagree": 0}, "on_each_pair's_order": {"agree": 1, "disagree": 0}, "mean_difference": 20.9, "mean_absolute_difference_as_percent_of_the_mean_size": 22.3, "mean_absolute_difference_in_changes_between_members_as_percent_of_their_mean_size": 0.3}, "ωB97M-V in C-PCM against ωB97M-V": {"on_each_member's_sign": {"agree": 2, "disagree": 0}, "on_each_pair's_order": {"agree": 1, "disagree": 0}, "mean_difference": 9.8, "mean_absolute_difference_as_percent_of_the_mean_size": 10.5, "mean_absolute_difference_in_changes_between_members_as_percent_of_their_mean_size": 1.4}}}, {"quantity": "the free energy of the whole reaction with the neutral reagent, between separate molecules with no explicit water at 25 °C, in kJ/mol", "methods_and_checks": ["Each cluster is a free molecule, whose name gives the bond that breaks after a dash, or as atoms 1 and 2 of its SMILES, and one step's rate isn't a film's etch rate. The functionals' values are def2-TZVPD single points by PySCF 2.15.1, in SMD water unless another continuum is named, on B3LYP-D4's structures, which a learned potential proposed, and with B3LYP-D4's vibrations. Any CCSD(T) is Psi4 1.11's DLPNO, with MP2's correction to the basis limit and ωB97M-V's solvation. The separate reactants are the cluster alone, and the etchant with its waters, each at 1 mol/L but for water, which is pure.", "Against eight measured equilibria, ωB97M-V's net reactions are 28 kJ/mol (109%) too favourable for the four in which HF replaces a borate's OH, and 6 (47%) off on average for the rest."], "members": [{"member": "SiH₂(SiH₃)–SiH₃", "ωB97M-V": -490.0, "PBE0-D3(BJ)": -463.2, "r²SCAN-D4": -476.5, "LC-ωPBE-D3(BJ)": -479.0, "CCSD(T)": -498.5, "ωB97M-V in C-PCM": -492.0}, {"member": "Si(SiH₃)F₂–SiH₃", "ωB97M-V": -549.8, "PBE0-D3(BJ)": -523.6, "r²SCAN-D4": -539.0, "LC-ωPBE-D3(BJ)": -538.9, "CCSD(T)": -560.7, "ωB97M-V in C-PCM": -552.3}], "agreement": {"margin": 4.0, "all methods": {"on_each_member's_sign": {"agree": 2, "disagree": 0}, "on_each_pair's_order": {"agree": 1, "disagree": 0}}, "PBE0-D3(BJ) against ωB97M-V": {"on_each_member's_sign": {"agree": 2, "disagree": 0}, "on_each_pair's_order": {"agree": 1, "disagree": 0}, "mean_difference": 26.5, "mean_absolute_difference_as_percent_of_the_mean_size": 5.1, "mean_absolute_difference_in_changes_between_members_as_percent_of_their_mean_size": 1.0}, "r²SCAN-D4 against ωB97M-V": {"on_each_member's_sign": {"agree": 2, "disagree": 0}, "on_each_pair's_order": {"agree": 1, "disagree": 0}, "mean_difference": 12.1, "mean_absolute_difference_as_percent_of_the_mean_size": 2.3, "mean_absolute_difference_in_changes_between_members_as_percent_of_their_mean_size": 4.5}, "LC-ωPBE-D3(BJ) against ωB97M-V": {"on_each_member's_sign": {"agree": 2, "disagree": 0}, "on_each_pair's_order": {"agree": 1, "disagree": 0}, "mean_difference": 10.9, "mean_absolute_difference_as_percent_of_the_mean_size": 2.1, "mean_absolute_difference_in_changes_between_members_as_percent_of_their_mean_size": 0.2}, "CCSD(T) against ωB97M-V": {"on_each_member's_sign": {"agree": 2, "disagree": 0}, "on_each_pair's_order": {"agree": 1, "disagree": 0}, "mean_difference": -9.7, "mean_absolute_difference_as_percent_of_the_mean_size": 1.9, "mean_absolute_difference_in_changes_between_members_as_percent_of_their_mean_size": 4.0}, "ωB97M-V in C-PCM against ωB97M-V": {"on_each_member's_sign": {"agree": 2, "disagree": 0}, "on_each_pair's_order": {"agree": 1, "disagree": 0}, "mean_difference": -2.25, "mean_absolute_difference_as_percent_of_the_mean_size": 0.4, "mean_absolute_difference_in_changes_between_members_as_percent_of_their_mean_size": 0.8}}}]}